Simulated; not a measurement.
{"formula": "Hf", "space_group": "P6_3/mmc", "property": "the elastic constants, and the bulk, shear and Young's moduli", "method": {"name": "small strains, starting from the crystal as relaxed in rVV10", "program": "VASP 6.6.1", "run_in": "rVV10", "as_run": ["VASP strained the relaxed crystal, in rVV10."], "in_general": "The cell is strained slightly along each independent direction, its atoms are relaxed, and the elastic constants are read from the stresses, in the ground state's own method and magnetic order. The moduli are Hill's means for a dense polycrystal at 0 K. They say how a perfect crystal gives at first, and nothing of when it yields or breaks. Our DFT code, VASP or ABINIT gives the forces and stresses, and our own scripts fit the constants to them. Outside our DFT code they also relax the atoms, and they correct VASP's stress for its cutoff."}, "notes": ["VASP strained the relaxed crystal, in rVV10."], "structure": {"cell": {"a": 3.211, "c": 5.08}, "sites": [["Hf", "2c", "1/3", "2/3", 0.25]], "relaxed_in": "rVV10", "starting_structure": "a measured one from the Crystallography Open Database"}, "values": {"bulk_modulus_in_GPa": 112, "shear_modulus_in_GPa": 56, "Young's_modulus_in_GPa": 145}, "notes_on_the_results": {"notes": ["Elastic constants in GPa (atoms relaxed under strains of about 2%, x along a and y in the plane of a and b): C₁₁ = 186, C₁₂ = 74.6, C₁₃ = 70.9, C₃₃ = 202, C₄₄ = 53.5.", "A polycrystal, by Hill's mean: bulk modulus 112 GPa, shear modulus 56.3 GPa, Young's modulus 145 GPa, Poisson's ratio 0.28."]}, "run_times": {"this_calculation": ["The learned potential PET-OMat, finite-difference Hessian to precondition DFT's relaxation, 4 runs (2 atoms): 1 to 11 s each on 4 vCPUs (AMD EPYC), summing to 24 s.", "VASP, rVV10 relaxation in a fixed cell for the elastic constants, 4 runs (2 atoms, 10,000 k-points): from 59 s (1 step) to 12 min (3 steps) on 16 vCPUs, summing to 20 min.", "Together these used 5.5 vCPU-hours."]}}